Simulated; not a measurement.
{"formula": "Li5YS4", "space_group": "Immm", "property": "electric field gradients and quadrupole couplings", "method": {"name": "r²SCAN", "program": "dft", "known_error": "In our tests on 74 crystals, 83 quadrupole couplings of various elements lay typically 10% from the measured ones, and within 25% four times in five, though small ones can be far off."}, "notes": ["The gradients are for atoms at rest. Vzz is the tensor's principal value of largest size. A coupling is the size of eQVzz/h, for the isotope's tabulated quadrupole moment Q (Stone, IAEA, INDC(NDS)-0833, 2021). A site's number counts its element's sites in the structure's order.", "The remaining notes are on the crystal's structure and ground state.", "The gap in r²SCAN is typically 20 to 30% too narrow, by our tests."], "caution": "Some of these results are doubtful; see the notes after them.", "structure": {"cell": {"a": 3.898, "b": 7.082, "c": 13.389}, "sites": [["Li", "2a", 0, 0, 0], ["Li", "8l", 0, 0.2126, 0.3214], ["Y", "2d", 0.5, 0, 0.5], ["S", "4h", 0, 0.2643, 0.5], ["S", "4j", 0.5, 0, 0.2909]], "relaxed_in": "r²SCAN", "starting_structure": "a calculated one from the Alexandria database"}, "values": {"sites": {"Li1": {"Vzz_1e21_V_per_m2": 0.24, "asymmetry": 0.35, "Vzz_axis": "along c", "isotope": "7Li", "quadrupole_coupling_size_MHz": 0.237, "highest_NQR_line_MHz": 0.121}, "Li2": {"Vzz_1e21_V_per_m2": 0.037, "asymmetry": 0.45, "Vzz_axis": "along a", "isotope": "7Li", "quadrupole_coupling_size_MHz": 0.036, "highest_NQR_line_MHz": 0.018}, "Y": {"Vzz_1e21_V_per_m2": -2.9, "asymmetry": 0.98}, "S1": {"Vzz_1e21_V_per_m2": -1.93, "asymmetry": 0.19, "isotope": "33S", "quadrupole_coupling_size_MHz": 3.23, "highest_NQR_line_MHz": 1.63}, "S2": {"Vzz_1e21_V_per_m2": 1.46, "asymmetry": 0.33, "isotope": "33S", "quadrupole_coupling_size_MHz": 2.46, "highest_NQR_line_MHz": 1.25}}}, "ground_state": {"method": "r²SCAN", "program": "dft", "energy_above_hull_meV_per_atom": 44, "magnetic_order": "none"}, "notes_on_the_results": {"notes": ["Where the asymmetry is near 1, Vzz's sign and axis say little."]}, "run_times": {"this_property": ["r²SCAN single point with electric field gradients (10 atoms, 240 k-points): 12 s on 4 vCPUs (Intel Xeon)."]}}